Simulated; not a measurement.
{"formula": "Ca6RhAu2", "space_group": "P-62m", "property": "electric field gradients and quadrupole couplings", "method": {"name": "r²SCAN", "program": "dft", "known_error": "These runs use's own PAW data, which differ from the ground state's."}, "notes": ["The gradients are for atoms at rest. Vzz is the tensor's principal value of largest size. A coupling is the size of eQVzz/h, for the isotope's tabulated quadrupole moment Q (Stone, IAEA, INDC(NDS)-0833, 2021). A site's number counts its element's sites in the structure's order.", "Spin–orbit coupling is left out, which can move the gradients at and beside Au. In our tests it moved some heavy elements' by next to nothing, and Bi's in Bi₂Se₃ by over half."], "caution": "Some of these results are doubtful; see the notes after them.", "structure": {"cell": {"a": 8.051, "c": 4.354}, "sites": [["Ca", "3f", 0.4063, 0, 0], ["Ca", "3g", 0.7529, 0, 0.5], ["Rh", "1a", 0, 0, 0], ["Au", "2d", "1/3", "2/3", 0.5]], "relaxed_in": "r²SCAN", "starting_structure": "a guess, made by putting other elements into another crystal's structure, and relaxing or resizing it with learned potentials"}, "values": {"sites": {"Ca1": {"Vzz_1e21_V_per_m2": 1.1, "asymmetry": 0.16, "isotope": "43Ca", "quadrupole_coupling_size_MHz": 1.08, "highest_NQR_line_MHz": 0.231}, "Ca2": {"Vzz_1e21_V_per_m2": 0.74, "asymmetry": 0.83, "isotope": "43Ca", "quadrupole_coupling_size_MHz": 0.727, "highest_NQR_line_MHz": 0.144}, "Rh": {"Vzz_1e21_V_per_m2": 5.74, "asymmetry": 0.0}, "Au": {"Vzz_1e21_V_per_m2": 1.54, "asymmetry": 0.0, "Vzz_axis": "along c", "isotope": "197Au", "quadrupole_coupling_size_MHz": 20.4, "highest_NQR_line_MHz": 10.2}}}, "ground_state": {"method": "r²SCAN", "program": "dft", "energy_above_hull_meV_per_atom": 0, "magnetic_order": "none"}, "notes_on_the_results": {"notes": ["At Au, a coarser mesh of k-points changes the gradient by 10%.", "By Löwdin's projections in the DFT code, Au's d orbitals hold 9.70 electrons, and dxy + dx²−y² − (dxz + dyz)/2 − dz² is −0.02, with z along the axis of Vzz. These counts move charge from anions to cations, so they compare only between sites with like neighbours, and to about 0.03 electron. A positive imbalance makes Vzz more positive, but uneven p orbitals, which aren't counted, often outweigh it.", "The gradient at Au is less sure than the known error says. Those of linear gold(I) were 11 to 38% too small, and those of square-planar gold(III) up to 1.9 mm/s off, most of all where the measured one is near zero.", "At Ca1, Ca2 and Rh, a coarser mesh of k-points may change the gradient by up to a quarter, or by 0.04 × 10²¹ V/m² where it is small.", "Where the asymmetry is near 1, Vzz's sign and axis say little."]}, "run_times": {"this_property": ["r²SCAN single point with electric field gradients (9 atoms, 1,900 k-points): 95 s on 4 vCPUs (Intel Xeon).", "r²SCAN single point with electric field gradients on a coarser k-mesh as a check (9 atoms, 960 k-points): 75 s on 4 vCPUs (Intel Xeon).", "r²SCAN single point (9 atoms, 432 k-points): 34 s on 4 vCPUs (AMD EPYC).", "Together these used 14 vCPU-minutes."]}}